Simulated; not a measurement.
{"formula": "Sr2Au4Zn2Ga", "space_group": "I4/mmm", "property": "electric field gradients and quadrupole couplings", "method": {"name": "r²SCAN", "program": "dft", "known_error": "These runs use's own PAW data, which differ from the ground state's."}, "notes": ["The gradients are for atoms at rest. Vzz is the tensor's principal value of largest size. A coupling is the size of eQVzz/h, for the isotope's tabulated quadrupole moment Q (Stone, IAEA, INDC(NDS)-0833, 2021).", "Spin–orbit coupling is left out, which can move the gradients at and beside Au. In our tests it moved some heavy elements' by next to nothing, and Bi's in Bi₂Se₃ by over half."], "caution": "Some of these results are doubtful; see the notes after them.", "values": {"sites": {"Sr": {"Vzz_1e21_V_per_m2": -0.94, "asymmetry": 0.0, "isotope": "87Sr", "quadrupole_coupling_size_MHz": 6.92, "highest_NQR_line_MHz": 1.15}, "Au": {"Vzz_1e21_V_per_m2": -27.1, "asymmetry": 0.12, "Vzz_axis": "at right angles to c (towards a neighbouring Ga)", "isotope": "197Au", "quadrupole_coupling_size_MHz": 358, "highest_NQR_line_MHz": 179}, "Zn": {"Vzz_1e21_V_per_m2": 0.24, "asymmetry": 0.0, "isotope": "67Zn", "quadrupole_coupling_size_MHz": 0.701, "highest_NQR_line_MHz": 0.21}, "Ga": {"Vzz_1e21_V_per_m2": 6.32, "asymmetry": 0.0, "isotope": "69Ga", "quadrupole_coupling_size_MHz": 26.1, "highest_NQR_line_MHz": 13.1}}}, "structure": {"cell": {"a": 6.873, "c": 8.409}, "sites": [["Sr", "4d", 0, 0.5, 0.25], ["Au", "8h", 0.2672, 0.2672, 0], ["Zn", "4e", 0, 0, 0.3297], ["Ga", "2a", 0, 0, 0]], "relaxed_in": "r²SCAN", "starting_structure": "a calculated one from the Alexandria database"}, "ground_state": {"method": "r²SCAN", "program": "dft", "energy_above_hull_meV_per_atom": 112, "magnetic_order": "none"}, "notes_on_the_results": {"notes": ["Among the atoms of Au, Vzz lies along 2 different directions.", "By Löwdin's projections in the DFT code, Au's d orbitals hold 9.72 electrons, and dxy + dx²−y² − (dxz + dyz)/2 − dz² is +0.04, with z along the axis of Vzz. These counts move charge from anions to cations, so they compare only between sites with like neighbours, and to about 0.03 electron. A positive imbalance makes Vzz more positive, but uneven p orbitals, which aren't counted, often outweigh it.", "The gradient at Au is less sure than the known error says. Those of linear gold(I) were 11 to 38% too small, and those of square-planar gold(III) up to 1.9 mm/s off, most of all where the measured one is near zero.", "At Sr, Zn and Ga, a coarser mesh of k-points may change the gradient by up to a quarter, or by 0.04 × 10²¹ V/m² where it is small."]}, "run_times": {"this_property": ["r²SCAN single point with electric field gradients (9 atoms, 2,000 k-points): 95 s on 4 vCPUs (Intel Xeon).", "r²SCAN single point with electric field gradients on a coarser k-mesh as a check (9 atoms, 10×10×10 k-mesh): 44 s on 4 vCPUs (Intel Xeon).", "r²SCAN single point (9 atoms, 432 k-points): 36 s on 4 vCPUs (Intel Xeon).", "Together these used 12 vCPU-minutes."]}}